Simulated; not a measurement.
{"formula": "GeO2", "space_group": "P4_2/mnm", "property": "a dopant's or impurity's charge states, levels and formation energy", "of": {"defect": "Nb on Ge's site"}, "series": ["Guests on Ge's site in GeO2 (P4_2/mnm)", "Nb on Ge's site in different crystals"], "results": {"r²SCAN": {"method": {"name": "r²SCAN supercell at one k-point, searched from several starting structures in PBEsol, corrected for its size, and set against HSE06's band edges, with the energies of the states that are stable or nearly so from a larger supercell of 234 atoms", "program": "VASP 6.6.1 for the supercells and the alignment of the band edges, and our DFT code for the host's permittivities, gap in HSE06 and competing phases, with our own scripts for the search, the relaxations and the size correction", "known_error": "As it's run here, against 33 measured levels of 4d and 5d metals on a site (21 in Si or Ge), this method was 0.18 eV off on average, or 14% of the gap (35% at worst), and mostly too high, where guessing mid-gap is 26% off. Any that it didn't find in the gap (5) count as at its edge. That passed our mark. As it's run here, 16 levels of single donors were 0.12 eV from measured ones on average, or 39% of their mean depth. It gave no value for 4 more, which may be the harder ones. The tests of the method as it's run here weren't blind: the calculation, and our rules for which values count, were refined after results on those cases had been seen, though nothing was fitted to them. With earlier builds and no larger supercell, a blind test missed our pass mark on 20 donors, whose depths were 0.15 eV from measured ones on average (75% of the mean depth). Formation energies were checked only for 8 interstitial 3d metals in Si, and were 0.43 eV (16%) from measured ones on average, and mostly too low.", "formation_energies": "They are VASP's, all lowered by 0.05 eV, which is our DFT code's difference from it on single points at a charge of +1, each with its own elements. That is because VASP's PAW files here are lighter."}, "values": {"host_band_gap_in_HSE06_eV": 3.76, "stable_charges": [1, 0], "further_charges_may_be_stable": true, "transition_levels": [{"charges": "+1/0", "above_valence_band_eV": null, "below_conduction_band_eV": null}], "formation_energy_with_fermi_level_at_valence_band_top_eV": {"+1": -1.77, "0": null}, "formation_energy_with_fermi_level_in_mid_gap_eV": 0.11, "growth_for_these_energies": {"favours_the_defect": "most", "chemical_potentials_from_elements_at_0_K_eV": {"Nb": -3.3, "Ge": 0.0}, "in_equilibrium_with": ["elemental Ge", "solid Nb₂O₅ from the Materials Project"]}, "unpaired_electrons": {"+1": 0, "0": 1}}, "bader_charges": {"method": "Bader's partition of r²SCAN's density in our DFT code, on VASP's structures and spins, in units of e. They are usually much smaller than formal charges.", "by_the_cell's_charge": {"+1": {"guest": 2.96, "atom_that_it_replaces": 2.61, "nearest_neighbours": [{"element": "O", "count": 6, "mean_charge": -1.27}]}}}, "second_code": {"method": "Our DFT code repeated the stable states in r²SCAN as single points on VASP's structures and spins, with its own PAW files and its own energies of the elements. It then searched each for a lower electronic state, with the spin free and the atoms held. The structures, the band edges, any change in a larger supercell and any hydrogen-like estimate are taken from the first calculation, so those aren't checked. For a localised carrier only the closed shell at its structure was repeated, since its energy is taken from that.", "formation_energy_from_the_elements_in_mid_gap": {"VASP_eV": -3.13, "dft_eV": -3.18, "difference_as_percent": -1.6}, "search_by_charge": {"+1": "It found no state more than 0.05 eV lower."}}}, "HSE06": {"method": {"name": "HSE06 supercell at one k-point, with the atoms relaxed from where r²SCAN left them after a search in PBEsol, and corrected for its size, with r²SCAN's changes of energy in a larger supercell of 234 atoms", "program": "Our DFT code, after the semilocal runs in VASP 6.6.1, with our own scripts for the search, the relaxations and the size correction", "known_error": "As it's run here, against 33 measured levels of 4d and 5d metals on a site (21 in Si or Ge), this method was 0.12 eV off on average, or 10% of the gap (32% at worst), and mostly too high, where guessing mid-gap is 26% off. Any that it didn't find in the gap (6) count as at its edge. That passed our mark. As it's run here, 19 levels of single donors were 0.10 eV from measured ones on average, or 32% of their mean depth. It gave no value for 1 more, which may be the harder ones. The tests of the method as it's run here weren't blind: the calculation, and our rules for which values count, were refined after results on those cases had been seen, though nothing was fitted to them. With an earlier build of VASP, no larger supercell and the atoms held, a blind test missed our pass mark on 20 donors, whose depths were 0.13 eV from measured ones on average (59% of the mean depth)."}, "values": {"host_band_gap_eV": 3.78, "stable_charges": [1, 0], "further_charges_may_be_stable": true, "transition_levels": [{"charges": "+1/0", "above_valence_band_eV": 2.88, "below_conduction_band_eV": 0.89}], "capture_of_a_carrier": {"charge_before": 0, "captures": "hole", "zero_phonon_line_eV": 2.88, "relaxation_energy_eV": 0.86, "mean_phonon_energy_meV": 90, "huang_rhys_factor": 9.6, "classical_barrier_to_nonradiative_capture_eV": 1.18, "emission_peak_if_radiative_eV": 2.02, "emission_width_at_300_K_eV": 0.68}}}, "DD-RSH-CAM": {"method": {"name": "DD-RSH-CAM supercell at one k-point, with the atoms relaxed from where r²SCAN left them after a search in PBEsol, and corrected for its size, with r²SCAN's changes of energy in a larger supercell of 234 atoms", "program": "Our DFT code, after the semilocal runs in VASP 6.6.1, with our own scripts for the search, the relaxations and the size correction", "known_error": "As it's run here, against 31 measured levels of 4d and 5d metals on a site (21 in Si or Ge), this method was 0.17 eV off on average, or 13% of the gap (32% at worst), and mostly too high, where guessing mid-gap is 25% off. Any that it didn't find in the gap (6) count as at its edge. That passed our mark. It gave no value for 2 more. As it's run here, 20 levels of single donors were 0.15 eV from measured ones on average, or 50% of their mean depth, and mostly too deep. The tests of the method as it's run here weren't blind: the calculation, and our rules for which values count, were refined after results on those cases had been seen, though nothing was fitted to them. With an earlier build of VASP, no larger supercell and the atoms held, a blind test missed our pass mark on 17 donors, whose depths were 0.19 eV from measured ones on average (79% of the mean depth)."}, "values": {"host_band_gap_eV": 5.19, "stable_charges": [1, 0], "further_charges_may_be_stable": true, "transition_levels": [{"charges": "+1/0", "above_valence_band_eV": 3.71, "below_conduction_band_eV": 1.48}], "capture_of_a_carrier": {"charge_before": 0, "captures": "hole", "zero_phonon_line_eV": 3.71, "relaxation_energy_eV": 0.91, "mean_phonon_energy_meV": 91, "huang_rhys_factor": 10.0, "classical_barrier_to_nonradiative_capture_eV": 2.15, "emission_peak_if_radiative_eV": 2.8, "emission_width_at_300_K_eV": 0.7}}}}, "formation_energy_from_the_elements_in_mid_gap": {"about": "The guest comes from its element at 0 K, and any atom that it replaces returns to its own, so no compound limits their chemical potentials. The Fermi level is in the middle of HSE06's gap, and each method has its own lowest charge there. The elements have r²SCAN's structures and magnetic orders in each method, but for weak moments and moves worth under 0.05 eV, and any change that r²SCAN found in a larger supercell is added in each. Unless it's noted otherwise, the r²SCAN and rev-vdW-DF2 values are VASP's, shifted by our DFT code's difference from it on single points in r²SCAN. The HSE06 value comes from the same code and supercells as its levels, with no dispersion forces. The rev-vdW-DF2 value comes from single points in VASP on r²SCAN's structures and spins, at each charge within 0.5 eV of the lowest in r²SCAN. HSE06's and rev-vdW-DF2's formation energies haven't been checked against measurements. HSE06's value rests on elemental Nb, and a hybrid is poorly suited to a metal with partly filled d bands.", "r²SCAN": {"program": "VASP, shifted towards our DFT code", "charge": 1, "energy_eV": -3.18}, "HSE06": {"program": "our DFT code", "charge": 1, "energy_eV": -3.12, "by_charge_with_fermi_level_at_valence_band_top_eV": {"+1": -5.0, "0": -2.12}}, "rev-vdW-DF2": {"program": "VASP, shifted towards our DFT code", "charge": 1, "energy_eV": -2.99}, "agreement": {"on_the_sign": "they agree", "spread_eV": 0.19, "spread_as_percent_of_the_mean_size": 6}}, "explaining_quantities": {"about": "These are for the first supercell, and the charges that came out stable, except those whose energy is only an estimate. Each functional relaxes from the last one's structure, and stops once it's predicted to gain under 8 meV more (16 in r²SCAN, after its first step), so distances may be a few hundredths of an Å off its own minimum, or still the last one's. One k-point can split bonds that should be equal, by as much as 6% for a soft centre in a narrow gap, and so a splitting of that size doesn't show a real distortion. A guest's move off its site may be false too. Orbitals are Kohn–Sham ones at the supercell's one k-point, which misses the band edges, and count from that functional's own valence-band top with no correction for the cell's charge, so they aren't transition levels. The nearest atoms needn't all be bonded.", "host_band_edges_on_r²SCAN's_structure_with_the_mean_potentials_aligned": {"r²SCAN": {"valence_band_top_eV": 0.0, "conduction_band_bottom_eV": 2.48}, "HSE06": {"valence_band_top_eV": -0.94, "conduction_band_bottom_eV": 2.82}}, "host_static_permittivity_in_r²SCAN_principal_values": [10.5, 14.3, 14.3], "r²SCAN": {"moments_and_shares": "within VASP's atomic spheres", "nearest_atoms_of_the_replaced_atom_Å": {"O": [1.88, 1.88, 1.88, 1.88, 1.9, 1.9]}, "by_charge": {"+1": {"nearest_atoms_Å": {"O": [1.96, 1.96, 1.96, 1.96, 1.97, 1.97]}, "guest_off_its_site_Å": 0.01, "largest_move_of_a_host_atom_Å": 0.08, "the_cell's_moment_μB": 0, "highest_filled_orbital": {"eV": -0.24, "percent_on_the_guest": 0}, "lowest_empty_orbital": {"eV": 2.27, "percent_on_the_guest": 78}}, "0": {"is_settled": false, "nearest_atoms_Å": {"O": [1.98, 1.98, 2.0, 2.0, 2.0, 2.0]}, "guest_off_its_site_Å": 0.0, "largest_move_of_a_host_atom_Å": 0.13, "percent_of_the_trapped_carrier_on_the_guest": 81}}}, "HSE06": {"moments_and_shares": "Hirshfeld's and Voronoi's, in our DFT code", "nearest_atoms_of_the_replaced_atom_Å": {"O": [1.88, 1.88, 1.88, 1.88, 1.91, 1.91]}, "by_charge": {"+1": {"nearest_atoms_Å": {"O": [1.94, 1.94, 1.95, 1.95, 1.97, 1.97]}, "guest_off_its_site_Å": 0.0, "largest_move_of_a_host_atom_Å": 0.07, "the_cell's_moment_μB": 0, "highest_filled_orbital": {"eV": -0.25, "percent_on_the_guest": 0}, "lowest_empty_orbital": {"eV": 3.66, "percent_on_the_guest": 61}}, "0": {"nearest_atoms_Å": {"O": [1.98, 1.99, 2.01, 2.0, 2.01, 2.01]}, "guest_off_its_site_Å": 0.0, "largest_move_of_a_host_atom_Å": 0.14, "the_cell's_moment_μB": 1, "moment_on_the_guest_μB": 0.78, "highest_filled_orbital": {"eV": 2.47, "percent_on_the_guest": 66}, "lowest_empty_orbital": {"eV": 4.93, "percent_on_the_guest": 0}}}}, "DD-RSH-CAM": {"moments_and_shares": "Hirshfeld's and Voronoi's, in our DFT code", "nearest_atoms_of_the_replaced_atom_Å": {"O": [1.87, 1.87, 1.87, 1.87, 1.92, 1.92]}, "by_charge": {"+1": {"nearest_atoms_Å": {"O": [1.94, 1.94, 1.95, 1.94, 1.97, 1.97]}, "guest_off_its_site_Å": 0.0, "largest_move_of_a_host_atom_Å": 0.07, "the_cell's_moment_μB": 0, "highest_filled_orbital": {"eV": -0.25, "percent_on_the_guest": 0}, "lowest_empty_orbital": {"eV": 5.17, "percent_on_the_guest": 61}}, "0": {"nearest_atoms_Å": {"O": [1.99, 1.99, 2.01, 2.01, 2.01, 2.01]}, "guest_off_its_site_Å": 0.0, "largest_move_of_a_host_atom_Å": 0.14, "the_cell's_moment_μB": 1, "moment_on_the_guest_μB": 0.79, "highest_filled_orbital": {"eV": 2.61, "percent_on_the_guest": 67}, "lowest_empty_orbital": {"eV": 6.46, "percent_on_the_guest": 0}}}}}, "structure": {"host": {"relaxed_in": "r²SCAN", "relaxed_by": "our DFT code", "cell": {"a": 4.412, "c": 2.87}, "sites": [["Ge", "2a", 0, 0, 0], ["O", "4f", 0.3061, 0.3061, 0]], "starting_structure": "a measured one from the Crystallography Open Database"}, "defect_in_r²SCAN": {"supercell_vectors_Å": [[0.0, 8.823, -5.74], [8.823, 0.0, -5.74], [-8.823, 0.0, -5.74]], "the_16_nearest_atoms_from_the_guest_by_charge_Å": {"+1": [["O", 0.88, -0.88, 1.51], ["O", 0.88, -0.88, -1.51], ["O", -0.89, 0.89, 1.5], ["O", -0.89, 0.89, -1.51], ["O", 1.39, 1.39, 0.0], ["O", -1.4, -1.39, 0.0], ["Ge", -0.01, 0.0, -2.94], ["Ge", -0.01, 0.0, 2.94], ["O", 3.04, -1.34, 0.0], ["O", 1.34, -3.05, 0.0], ["O", -3.05, 1.35, 0.0], ["O", -1.35, 3.05, 0.0], ["O", 1.34, 1.35, 2.87], ["O", 1.34, 1.35, -2.87], ["O", -1.35, -1.34, 2.87], ["O", -1.35, -1.34, -2.87]], "0, not settled": [["O", 1.4, 1.4, 0.0], ["O", -1.4, -1.4, 0.0], ["O", -0.89, 0.89, -1.55], ["O", 0.89, -0.89, -1.55], ["O", 0.89, -0.89, 1.56], ["O", -0.89, 0.89, 1.56], ["Ge", 0.0, 0.0, -2.92], ["Ge", 0.0, 0.0, 2.93], ["O", -3.04, 1.34, 0.0], ["O", 1.34, -3.05, 0.0], ["O", -1.34, 3.05, 0.0], ["O", 3.05, -1.34, 0.0], ["Ge", -2.22, 2.22, -1.45], ["Ge", -2.22, 2.22, 1.45], ["Ge", 2.22, -2.22, -1.45], ["Ge", 2.22, -2.22, 1.45]]}}}, "notes": {"on all the methods": ["Charges from +1 to −1 were calculated, in a supercell of 96 atoms whose images lie 10.5 Å apart. There, at one mean-value k-point, away from Γ, VASP relaxed 20 defect structures with PBEsol, and then, with r²SCAN, the best at each charge that the defect held. A relaxation stops, often at its first step in the second functional, once it is predicted to gain under 4 meV more in the first or 8 meV in the second (16 after its first step), and that gain is counted. One that runs out of steps may have up to 50 meV left. The size correction (after Kumagai and Oba) uses a static permittivity of 10.5 to 14.3 by axis. Of the structures in PBEsol, 8 began from random distortions, at charges of +1 and 0. Where PBEsol left other forms near the best there, the lowest few were relaxed in r²SCAN too. That stage found no clearly lower state that is counted.", "Only the nearest neighbours are listed, so longer bonds may be left out.", "Every value leaves out spin–orbit coupling, which in r²SCAN hardly changes the host's gap.", "The host was relaxed with its symmetry kept. On a coarser k-mesh that both codes took, VASP's gap with the supercell's PAW files differs from our DFT code's in HSE06 by −0.042 eV (−1.1%), and in DD-RSH-CAM by −0.134 eV (−2.6%). The conduction-band bottom is set by our DFT code's gap, so depths below it from VASP's cells would change by as much against VASP's own.", "DD-RSH-CAM's share of exact exchange comes from the electronic permittivity in r²SCAN, and wasn't made self-consistent. Fitted to the screening in the random-phase approximation on r²SCAN's bands, its inverse range is 1.53 Å⁻¹.", "The search can still miss a lower structure. In 91 settled defects of a random sample, twelve further random starting structures at each charge that they held lowered the least energy at some Fermi level by over 0.1 eV in 11, in r²SCAN's first supercell. The median of those falls was 0.4 eV (17% of the gap), and the largest 1.9 eV. Counting unstable charges too, 27 of 424 states fell by over 0.1 eV. This record's values include no such further random structures.", "To scale any error here, 0.1 eV is 2.7% of this crystal's gap in HSE06. The tests and other runs of ours that the methods' notes cite mostly used earlier builds of the programs."], "on r²SCAN": ["Aligned by the mean electrostatic potential, HSE06's valence-band top lies 0.94 eV below r²SCAN's, and its conduction-band bottom 0.34 eV above r²SCAN's, whose gap is 2.48 eV with the supercell's settings. Unless it is said below, a deep level stays put while those edges move, so its depth changes by that edge's shift.", "With r²SCAN, VASP also relaxed the states that are stable or nearly so in a larger supercell, of 234 atoms whose images lie 13.5 Å apart, and corrected them likewise. That changed their energies by −0.06 eV at +1 and −0.08 eV at 0 with the electron trapped. The results include those changes, while the structures and the relaxation that follows a capture are the first cell's. Any other charge takes the change of the nearest one that was repeated without a trapped carrier. Counting from the valence-band top, the first cell alone gave (+1/0) at 2.62 eV. Not all of that is settled.", "It isn't known whether the defect can turn negative.", "At a charge of +1, it has 6 O at 1.96 Å, where Ge had 6 O at 1.88 to 1.91 Å. At a charge of 0 the defect has the localised electron. 81% of its orbital is on one Nb. The Nb's 6 bonds to O, of 1.96 Å, lengthen by between 0.01 and 0.05 Å.", "The following capture's numbers are only for information, and aren't settled, since the energy of one of its two charges isn't. At a charge of 0 the defect can capture a hole from the valence-band top, which frees 2.60 eV. The atoms then move, by 0.8 amu^½ Å in mass-weighted distance, and give 0.70 eV to phonons, so the emission peaks at 1.90 eV. Of that relaxation, 0.35 eV is the correction for the cell's size, mostly for the ions' polarisation beyond it. The motion and its forces are only those within the cell. By the forces that set off that motion, the phonons' mean energy is 90 meV, and so the Huang–Rhys factor is 7.7. That makes the band 0.59 eV wide at half its height in the cold, and 0.61 eV at 300 K. The two states' parabolas cross 1.3 eV up, which is the classical barrier to capture without light. Any error in HSE06's gap passes into these energies.", "Where Nb has a partly filled d or f shell, its levels are less sure, since r²SCAN misplaces such a shell. At a charge of −1 a state with two unpaired electrons lay lowest in PBEsol, but had some of its charge in a band. So the one that was kept, with no unpaired electrons, may be an excited state, and that charge more stable than it seems.", "At a charge of 0 the electron settles deeply on Nb, whose empty levels r²SCAN may put far too low, so that charge's energy and levels aren't settled.", "These numbers aren't settled, and are only for information. With the Fermi level at the valence-band top, the formation energy came out at 0.83 eV at a charge of 0. A localised carrier's energy is from an orbital of the distorted cell without it, and moves with its band edge from r²SCAN to HSE06. Counted from the valence-band top, the runs put the level (+1/0) at 2.60 eV.", "O₂ is taken as no richer than at 1000 K and 1 bar, and all else is at 0 K. With the Fermi level less than 1.77 eV above the valence-band top its energy is below zero, so it would form until it had pushed the Fermi level back.", "HSE06 often makes so wide a gap too narrow, by a few tenths of an eV or, in the widest, by over 2 eV, so levels may lie further from one edge or both than is given, and one just inside the true gap may be missed. The edges' error also passes into the formation energies of charged states, and of those with a shallow or localised carrier.", "The chemical potentials rest on energies at 0 K in r²SCAN, by our DFT code, of the elements, the host and any competing phases, each relaxed within its symmetry and searched for lower magnetic states in small cells. Those phases were picked from lists of known and predicted crystals by earlier calculations and learned potentials' estimates, so one may have been missed. Unmeasured cells that seem to be only the host with a little of the guest weren't counted."], "on HSE06": ["Our DFT code then relaxed the perfect cell and five of the defect's structures in HSE06, on the same lattice. The perfect cell's atoms moved by up to 0.01 Å, which gained 0.04 eV, and the defect's structures were given the same moves beforehand. The valence-band top and the gap of 3.78 eV are HSE06's by our DFT code for the crystal's own cell, whose atoms were relaxed likewise, but on a k-mesh and with its symmetry kept. That widened the gap by 0.02 eV.", "At each structure's end our DFT code searched for a lower electronic state, with the net spin free. The atoms were held in that search, so it can miss a state that is lower only once they have moved. At a charge of −1 the state that counts is that search's, with two unpaired electrons, and lies 0.44 eV below the state with no net spin from which the search began, which is part of its gain on relaxing.", "With r²SCAN, VASP also relaxed the states that are stable or nearly so in a larger supercell, of 234 atoms whose images lie 13.5 Å apart, and corrected them likewise. That changed their energies by −0.06 eV at +1 and −0.08 eV at 0. HSE06 wasn't run in that cell, and its energies at those charges are given the same changes. Any other charge takes the change of the nearest one that was repeated without a trapped carrier. Where its own electron is spread and not trapped, that state takes the change of the one without it.", "As the Fermi level rises through the gap, the defect's charge goes from +1 to 0. (+1/0) lies 2.88 eV above the valence-band top and 0.89 eV below the conduction-band bottom. No negative state was found to be stable in the gap (but no starting structure put a second electron into the first one's distortion).", "Counting from the valence-band top, the study from r²SCAN's energies, in HSE06's gap of 3.76 eV on r²SCAN's structure, has (+1/0) at 2.60 eV. That study's energy at a charge of 0 isn't plain r²SCAN's, whose self-interaction tends to spread a carrier. The trapped electron's energy is taken from its orbital, as calculated in the same structure without that carrier. Not all of that study's levels are settled.", "At a charge of +1, it has 6 O at 1.95 Å, where Ge had 6 O at 1.87 to 1.92 Å. At a charge of 0, with one unpaired electron and 78% of the atoms' spin on one Nb, it has 6 O at 2.00 Å, where Ge had 6 O at 1.87 to 1.92 Å.", "The defect's own relaxation in HSE06 gained 0.01 eV at +1, 0.01 eV at 0 and 0.53 eV at −1. With self-interaction taken out, the study in r²SCAN traps an electron 1.16 eV from the conduction-band bottom, at a charge of 0. Methods can differ by half an eV or more on such a carrier, even on one structure.", "At a charge of 0 the defect can capture a hole from the valence-band top, which frees 2.88 eV. The atoms then move, by 1.0 amu^½ Å in mass-weighted distance, and give 0.86 eV to phonons, so the emission peaks at 2.02 eV. Of that relaxation, 0.37 eV is the correction for the cell's size, mostly for the ions' polarisation beyond it. The motion and its forces are only those within the cell. By the forces that set off that motion, the phonons' mean energy is 90 meV, and so the Huang–Rhys factor is 9.6. That makes the band 0.65 eV wide at half its height in the cold, and 0.68 eV at 300 K. The two states' parabolas cross 1.2 eV up, which is the classical barrier to capture without light. Any error in HSE06's gap passes into these energies. Stiff modes rule the phonons' mean energy, so the Huang–Rhys factor is a lower bound. This isn't the light of a transition within Nb's own d or f shells, which wasn't calculated. This hybrid's light, as it's calculated here, wasn't checked against measurement.", "Where Nb has a partly filled d or f shell, its levels are less sure, since its starting structures and spins come from semilocal functionals, and a hybrid too can misplace such a shell.", "HSE06 often makes so wide a gap too narrow, by a few tenths of an eV or, in the widest, by over 2 eV, so levels may lie further from one edge or both than is given, and one just inside the true gap may be missed."], "on DD-RSH-CAM": ["Our DFT code then relaxed the perfect cell and five of the defect's structures in DD-RSH-CAM, on the same lattice. The perfect cell's atoms moved by up to 0.01 Å, which gained 0.12 eV, and the defect's structures were given the same moves beforehand. The valence-band top and the gap of 5.19 eV are DD-RSH-CAM's by our DFT code for the crystal's own cell, whose atoms were relaxed likewise, but on a k-mesh and with its symmetry kept. That widened the gap by 0.04 eV. DD-RSH-CAM's share of exact exchange falls from 100% at short range to 25% at long range, which is the inverse of the crystal's electronic permittivity, and is half way between at 0.3 Å.", "At each structure's end our DFT code searched for a lower electronic state, with the net spin free. The atoms were held in that search, so it can miss a state that is lower only once they have moved. At a charge of −1 the state that counts is that search's, with two unpaired electrons, and lies 0.69 eV below the state with no net spin from which the search began, which is part of its gain on relaxing.", "With r²SCAN, VASP also relaxed the states that are stable or nearly so in a larger supercell, of 234 atoms whose images lie 13.5 Å apart, and corrected them likewise. That changed their energies by −0.06 eV at +1 and −0.08 eV at 0. DD-RSH-CAM wasn't run in that cell, and its energies at those charges are given the same changes. Any other charge takes the change of the nearest one that was repeated without a trapped carrier. Where its own electron is spread and not trapped, that state takes the change of the one without it.", "As the Fermi level rises through the gap, the defect's charge goes from +1 to 0. (+1/0) lies 3.71 eV above the valence-band top and 1.48 eV below the conduction-band bottom. No negative state was found to be stable in the gap (but no starting structure put a second electron into the first one's distortion).", "Counting from the valence-band top, the study from r²SCAN's energies, in HSE06's gap of 3.8 eV, has (+1/0) at 2.60 eV. That puts (+1/0) 1.16 eV below HSE06's conduction-band bottom. That study's energy at a charge of 0 isn't plain r²SCAN's, whose self-interaction tends to spread a carrier. The trapped electron's energy is taken from its orbital, as calculated in the same structure without that carrier. Not all of that study's levels are settled.", "At a charge of +1, it has 6 O at 1.94 to 1.97 Å, where Ge had 6 O at 1.87 to 1.92 Å. At a charge of 0, with one unpaired electron and 80% of the atoms' spin on one Nb, it has 6 O at 2.00 Å, where Ge had 6 O at 1.87 to 1.92 Å.", "The defect's own relaxation in DD-RSH-CAM gained 0.02 eV at +1, 0.02 eV at 0 and 0.93 eV at −1. With self-interaction taken out, the study in r²SCAN traps an electron 1.16 eV from the conduction-band bottom, at a charge of 0. Methods can differ by half an eV or more on such a carrier, even on one structure.", "At a charge of 0 the defect can capture a hole from the valence-band top, which frees 3.71 eV. The atoms then move, by 1.1 amu^½ Å in mass-weighted distance, and give 0.91 eV to phonons, so the emission peaks at 2.80 eV. Of that relaxation, 0.37 eV is the correction for the cell's size, mostly for the ions' polarisation beyond it. The motion and its forces are only those within the cell. By the forces that set off that motion, the phonons' mean energy is 91 meV, and so the Huang–Rhys factor is 10. That makes the band 0.68 eV wide at half its height in the cold, and 0.70 eV at 300 K. The two states' parabolas cross 2.2 eV up, which is the classical barrier to capture without light. Any error in DD-RSH-CAM's gap passes into these energies. Stiff modes rule the phonons' mean energy, so the Huang–Rhys factor is a lower bound. This isn't the light of a transition within Nb's own d or f shells, which wasn't calculated. This hybrid's light, as it's calculated here, wasn't checked against measurement.", "Where Nb has a partly filled d or f shell, its levels are less sure, since its starting structures and spins come from semilocal functionals, and a hybrid too can misplace such a shell.", "In our tests on oxides of Zn, Cd or main-group metals, DD-RSH-CAM's gap was usually wider than the measured one, in nine of them by 0.7 eV on average. So this gap may be too wide, and levels may lie nearer one edge or both than is given."]}, "run_times": ["HSE06 single point, with a search for lower states, in our DFT code, 2 runs (96 atoms): 192 to 311 s each on 8 vCPUs (AMD EPYC).", "HSE06 relaxation, with a search for lower states, in our DFT code, 6 runs (96 atoms): 208 to 4,693 s each on 8 vCPUs (AMD EPYC, Intel Xeon).", "HSE06 band edges of the host in our DFT code (6 atoms): 5 s on 16 vCPUs (AMD EPYC).", "HSE06 relaxation of the host's own cell in our DFT code (6 atoms): 18 s on 8 vCPUs (AMD EPYC).", "HSE06 band edges of the host in our DFT code (6 atoms): 11 s on 8 vCPUs (AMD EPYC).", "DD-RSH-CAM single point, with a search for lower states, in our DFT code, 2 runs (96 atoms): 430 to 563 s each on 8 vCPUs (AMD EPYC, Intel Xeon).", "DD-RSH-CAM relaxation, with a search for lower states, in our DFT code, 6 runs (96 atoms): 293 to 4,194 s each on 8 vCPUs (AMD EPYC, Intel Xeon).", "DD-RSH-CAM band edges of the host in our DFT code (6 atoms): 8 s on 16 vCPUs (AMD EPYC).", "DD-RSH-CAM relaxation of the host's own cell in our DFT code (6 atoms): 23 s on 8 vCPUs (AMD EPYC).", "DD-RSH-CAM band edges of the host in our DFT code (6 atoms): 26 s on 8 vCPUs (AMD EPYC).", "HSE06 single point of a reference in our DFT code, 2 runs (1 to 2 atoms): 20 s each on 8 vCPUs (AMD EPYC).", "r²SCAN single point, with a search for lower states, in our DFT code, 3 runs (96 atoms): 47 to 49 s each on 8 vCPUs (AMD EPYC).", "r²SCAN single point of a reference in our DFT code, 2 runs (1 to 2 atoms): 4 to 5 s each on 8 vCPUs (AMD EPYC)."]}